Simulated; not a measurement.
{"formula": "Mn4GaC2", "space_group": "Cmcm", "property": "orbital make-up of the electronic states", "method": {"name": "r²SCAN, with Löwdin's projections of the states", "program": "our DFT code", "known_error": "In our tests on 61 crystals, our DFT code and VASP agreed within 0.05 eV on a centre and 1 point on a share nine times in ten, but another choice of orbitals often changes a share by 10 to 60% of itself, and typically moves a centre by 0.1 eV, or by 0.3 for an early metal's d and 0.7 for a metal's p."}, "notes": ["Our DFT code projects the states on free atoms' orbitals, made orthogonal by Löwdin's method, and our own script averages over energy, so counts and shares are approximate.", "A shell's centre is the mean energy of the middle 80% of its filled states, over all its element's atoms, and its marks are the means around their 10% and 90% points. Its count includes its share of the bonds, so a formally empty shell has one too.", "Energies are from the Fermi level, and states are counted down to −12 eV, or −17 for Ga 4s, Ga 4p and C 2p. A shell may have gaps between its marks, so its centre is a mean and needn't be a level. Weight in a distant band can pull a mark far out, and the centre too.", "Densities of states are of both spins, and are converged to about 5%, except beside narrow peaks and in dips. Those at the Fermi level are averaged over about 0.1 eV, so beside a steep edge they take in its tail.", "The rest of the states lies in shells that aren't named, such as most elements' outer s, or in no orbital, as between the atoms. Most metals' empty p shells aren't projected on, so their neighbours' counts and shares take in part of that weight.", "The remaining notes are on the crystal's structure and ground state.", "r²SCAN can give a metal moments that are too large, or that the real one lacks, and can choose the wrong order."], "values": {"filled_shells": {"Mn 3d": {"electrons_per_atom": 5.6, "centre_eV": -2.74, "lower_mark_eV": -5.4, "upper_mark_eV": -0.8}, "Ga 4s": {"electrons_per_atom": 1.3, "centre_eV": -7.4, "lower_mark_eV": -9.1, "upper_mark_eV": -3.9}, "Ga 4p": {"electrons_per_atom": 2.6, "centre_eV": -3.41, "lower_mark_eV": -7.5, "upper_mark_eV": -1.2}, "C 2p": {"electrons_per_atom": 3.4, "centre_eV": -4.95, "lower_mark_eV": -6.7, "upper_mark_eV": -2.7}}, "states_at_the_fermi_level_per_eV_per_atom": 0.38, "mean_states_per_eV_per_atom_in_ranges_from_the_fermi_level": {"−1.5 to 0 eV": 0.6, "−0.3 to 0 eV": 0.46, "0 to 0.3 eV": 0.34, "0 to 1.5 eV": 0.51}, "shares_at_the_fermi_level_percent": {"Mn 3d": 73, "C 2p": 12, "Ga 4p": 8, "Ga 4s": 1, "the rest": 7}, "states_at_the_fermi_level_per_eV_per_atom_of_its_element": {"Mn 3d": 0.48, "Ga 4s": 0.021, "Ga 4p": 0.21, "C 2p": 0.16}}, "structure": {"cell": {"a": 2.986, "b": 9.963, "c": 10.263}, "sites": [["Mn", "4a", 0, 0, 0], ["Mn", "4c", 0, 0.409, 0.25], ["Mn", "8f", 0, 0.256, 0.5994], ["Ga", "4c", 0, 0.1114, 0.25], ["C", "8f", 0, 0.3636, 0.0606]], "relaxed_in": "r²SCAN", "starting_structure": "a calculated one from the Alexandria database"}, "ground_state": {"method": "r²SCAN", "program": "our DFT code", "energy_above_hull_meV_per_atom": 51, "magnetic_order": "ferromagnetic"}, "notes_on_the_results": {"notes": ["Within 1.5 eV of the Fermi level the density of states, per eV and atom and averaged over about 0.1 eV, is highest (1.19) at the lower end of that range. Within 1.5 eV of the Fermi level it is lowest (0.33) at +0.30 eV."]}, "run_times": {"this_property": ["Our DFT code, r²SCAN single point with density of states (14 atoms, 576 k-points, 3,703-point k-mesh for the density of states, spin-polarised): 79 s on 16 vCPUs (AMD EPYC)."]}}